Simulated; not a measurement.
{"formula": "KNaFeSi4O10", "space_group": "P-1", "property": "band gap", "method": {"name": "HSE06, without phonons or spin–orbit coupling", "program": "dft", "known_error": "In our tests on 44 magnetic insulators of 3d metals, HSE06 missed the measured gap, mostly an edge of absorption, by 0.7 eV on average, and was usually too wide."}, "notes": ["Excitations within a partly filled d shell can absorb light far below this gap.", "The remaining notes are on the crystal's structure and ground state.", "r²SCAN+U can choose the wrong magnetic order, or give one to a crystal that really has none."], "caution": "The crystal's structure or ground state is in some doubt; see the notes after the results.", "structure": {"cell": {"a": 6.99, "b": 8.118, "c": 9.952, "alpha": 104.68, "beta": 101.24, "gamma": 114.37}, "sites": [["K", "2i", 0.1742, 0.3067, 0.0096], ["Na", "2i", 0.2485, 0.7823, 0.4093], ["Fe", "2i", 0.2503, 0.1992, 0.5918], ["Si", "2i", 0.1024, 0.8674, 0.7283], ["Si", "2i", 0.2537, 0.5847, 0.7849], ["Si", "2i", 0.3275, 0.1278, 0.2709], ["Si", "2i", 0.424, 0.8051, 0.1316], ["O", "2i", 0.0853, 0.908, 0.5797], ["O", "2i", 0.0865, 0.6561, 0.7115], ["O", "2i", 0.0946, 0.1296, 0.2079], ["O", "2i", 0.147, 0.355, 0.7173], ["O", "2i", 0.2789, 0.9175, 0.1592], ["O", "2i", 0.2925, 0.648, 0.9618], ["O", "2i", 0.3323, 0.0372, 0.8639], ["O", "2i", 0.3941, 0.1458, 0.4377], ["O", "2i", 0.4371, 0.6981, 0.2427], ["O", "2i", 0.4934, 0.6991, 0.7651]], "relaxed_in": "r²SCAN+U (U = 2.5 eV on Fe)", "starting_structure": "a measured one from the Crystallography Open Database"}, "values": {"band_gap_eV": 3.19, "gap_type": "direct", "valence_top_at": "Γ", "conduction_bottom_at": "Γ", "least_direct_gap_eV": 3.19, "sizes_of_the_largest_moments_within_atomic_spheres_μB": {"Fe": 3.4}}, "ground_state": {"method": "r²SCAN+U", "program": "dft", "energy_above_hull_meV_per_atom": 0, "band_gap_eV": 2.65, "magnetic_order": "ferromagnetic", "kind_of_order_is_decided_in_this_method": false}, "notes_on_the_results": {"notes": ["Both edges belong to the minority spin.", "The remaining notes are on the crystal's structure and ground state.", "The lowest calculated mixture of competing phases rests on the fitted energy of Fe, with which that metal's compounds are usually off by 0.1 eV for each of its atoms, and seldom by over 0.3. Alloys and other metal-rich compounds of Fe are left out in r²SCAN+U, and one of them might lower the mixture.", "The magnetic order is undecided, since the lowest states are too close to rank with confidence."]}, "run_times": {"this_property": ["HSE06 single point with band energies (34 atoms, 18 k-points, bands at 6 k-points, spin-polarised): 2.0 min on 16 vCPUs (AMD EPYC)."]}}